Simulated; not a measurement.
{"formula": "Sr2MgWN4", "space_group": "Pmmn", "property": "band gap", "method": {"name": "HSE06, without phonons or spin–orbit coupling, but for the values that name the coupling", "program": "dft", "known_error": "In our tests on 150 semiconductors to which it gave 1 to 4 eV, HSE06 missed the measured gap by 0.3 eV on average, and was up to about 1 eV too narrow in ionic ones."}, "notes": ["The change that spin–orbit coupling makes to the gap is from HSE06 made self-consistent with it."], "structure": {"origin_choice": 2, "cell": {"a": 5.935, "b": 7.112, "c": 6.16}, "sites": [["Sr", "4e", 0.25, 0.0019, 0.238], ["Mg", "2a", 0.25, 0.25, 0.7872], ["W", "2b", 0.25, 0.75, 0.7982], ["N", "4e", 0.25, 0.5219, 0.6443], ["N", "4f", 0.5047, 0.25, 0.0143]], "relaxed_in": "r²SCAN", "starting_structure": "a calculated one from the Alexandria database"}, "values": {"band_gap_eV": 2.69, "gap_type": "direct", "valence_top_at": "Γ", "conduction_bottom_at": "Γ", "least_direct_gap_eV": 2.69, "band_gap_with_spin_orbit_eV": 2.69, "least_direct_gap_with_spin_orbit_eV": 2.69}, "ground_state": {"method": "r²SCAN", "program": "dft", "energy_above_hull_meV_per_atom": 40, "band_gap_eV": 2.08, "band_gap_with_spin_orbit_eV": 2.08, "magnetic_order": "none"}, "notes_on_the_results": {"notes": ["The remaining notes are on the crystal's structure and ground state.", "The crystal's relaxation began in space group Pmn2_1 with 16 atoms in the primitive cell, and ended within 0.03 Å of the higher symmetry of space group Pmmn."]}, "run_times": {"this_property": ["HSE06 single point with band energies, 2 runs (16 atoms): 19 s (3×3×3 k-mesh, bands at 2 k-points) and 25 s (32 k-points, bands at 1 k-point) on 16 vCPUs (AMD EPYC).", "HSE06+SOC single point with band energies (16 atoms, 3×3×3 k-mesh, bands at 2 k-points): 3.4 min on 16 vCPUs (AMD EPYC).", "Together these used 67 vCPU-minutes."]}}